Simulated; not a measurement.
{"property": "formation energy and charge levels of a defect in a 2D semiconductor or insulator", "host": "monolayer GeS (puckered)", "formula": "GeS", "defect": "P on a site of Ge", "symbol": "P_Ge", "series": ["Atoms on a site of Ge, in monolayer GeS, with what is put in changing", "Monolayers with P on the site of a cation, with the host changing"], "method": "Plane-wave PAW DFT in our DFT code, on a free-standing monolayer that repeats only in its plane, with no symmetry and no vibrations. r²SCAN+rVV10 made 76 rough relaxations in a cell of 48 sites at one k-point, from different sites, remade bonds, random moves and net spins, and from the lowest neutral shapes among 120 relaxations in a learned potential. The search had no starts from the learned potential PET-MAD. In 3,051 other cases its starts gave a neutral form over 0.1 eV (4% of a typical gap) below the other first starts' in 1.0%, and such a form of another defect in 2.4%. That test covered only neutral states. r²SCAN+rVV10 relaxed the lowest few at each charge in the main cell of 100 sites at Γ, and HSE06, which has no dispersion here, relaxed the lowest few of those, and each charge's shape at the next. r²SCAN+rVV10 also tried HSE06's lowest. rev-vdW-DF2 relaxed only r²SCAN+rVV10's lowest, or failing that HSE06's. Each of these three functionals has its own lattice, which is held. Forces were brought under 0.025 eV/Å. The charges from −2 to +2 were tried. The screened hybrid is a single point on HSE06's structure. It is r²SCAN with a share of exact exchange that follows the sheet's calculated screening, from 12% at short range to 100% at long range. Spin–orbit coupling is only in the values that name it, which are single points with any moment along the normal. Each listed charge's lowest state in the main cell was tested by our DFT code's search for lower electronic states. A charged cell is corrected to a lone defect by our own form of the dielectric-slab correction (after Komsa and others, Phys. Rev. X 4, 031044), with r²SCAN+rVV10's static polarisabilities and the far atoms' potentials.", "lab_check_and_known_error": "This kind missed its lab check for levels, sites and ionisation energies, and passed it for the type of doping. The levels were measured by tunnelling in Mo and W dichalcogenides on substrates, while these sheets are free, and are themselves uncertain by 0.1 to 0.35 eV. With spin–orbit shifts added, HSE06's one-electron levels missed 21 measured depths by 0.30 eV on average (14% of the gap, against a mark of 10%), mostly by being shallower, and ordered 87% of clearly different pairs rightly. Its charge transition levels missed 12 by 0.29 eV (15%), the screened hybrid's by 0.27 (14%), and both ordered only 55% rightly. HSE06 had the measured type of doping in 24 of 26 cases, and the site, shape or spin in 10 of 14, some of them measured on thicker crystals, and two hosts' ionisation energies missed by 3% on average. Before doubtful measurements were set aside those were 25 of 29, 10 of 15 and, for three hosts, 6%. No formation energy was checked against a measurement. In r²SCAN+rVV10, and mostly in Mo and W dichalcogenides, a cell about twice as large moved formation energies and levels by 0.02 eV on average (under 1% of the mean energy or gap), though a shallow carrier's can move by 0.2. In that functional VASP repeated 49 formation energies to 0.02 eV on average (0.7% of their mean size), and 99 levels to under 0.01 eV (0.3% of the gap). In 59 cases from across this kind, a search with three times the starts found an HSE06 state that was over 0.1 eV lower (4% of a typical gap) at 10 of 195 charges, by up to 0.85 eV, though at none in a Mo or W dichalcogenide.", "definitions": "A defect counts as named while its guests stay near their sites and no other atom leaves its own by most of a bond. Other defects of the same atoms, such as swaps, weren't searched in full. Charge transition levels are thermodynamic, between the lowest shapes and spins found at each charge, and include the weakly screened energy of charging a sheet in vacuum. Of the band gaps, only the screened hybrid's and G₀W₀'s have that energy too, so a level just beyond another method's edge (a negative depth) can be inside a free sheet's gap. The screened hybrid's depths can be a few tenths of an eV too large, as its gap is mostly wider than G₀W₀'s and lacks spin–orbit coupling. A substrate or a dielectric would narrow the gap, and make donors and acceptors shallower. A carrier spreads over the cell if its mean weight on the outer half of the atoms is over 60% of that on all. A charge that is only such a carrier isn't counted, and a method that doesn't hold a charge has no value for its levels. A defect that is positive at mid-gap acts as a donor, and one that is negative as an acceptor, while a neutral one may still be a deep trap. There two charges are given where a level lies within 0.1 eV, and a neutral defect's spread carrier counts as given up. The screening length is 2π times the in-plane polarisability. One-electron levels are Kohn–Sham eigenvalues above that method's valence band, aligned by the far atoms with no charge correction. They're among the ten bands on either side of the last filled one, less those that spread over the cell. Without spin or spin–orbit coupling each holds two electrons. HSE06's solid reservoirs have r²SCAN+rVV10's cells, which are scaled to its own minimum unless they hold layers, chains or molecules. In a limit that is rich in one of the host's elements, the monolayer sets the other's, and no further compound is considered. A method in which the monolayer is unstable against its elements has no such limits. Heights count from the bent sheet, and nearest atoms are in Å from the defect's middle, with z along the normal. Moments are Hirshfeld's. A small v is a vacancy.", "notes": ["P_Ge(0) is counted, in r²SCAN+rVV10 and the runs that start from it, with another shape. There: One P lies 0.13 Å outwards and 0.32 Å sideways from a site of Ge, with 2 S at 2.13 Å. From it, that site's other neighbours are 1 S at 2.88 Å.", "P_Ge(-2) bends or strains the whole cell, so its energy depends on the cell's size.", "P_Ge(-2) fits the model of its charge poorly, so its correction is less sure.", "At the charge +2, r²SCAN+rVV10 didn't hold a further hole at the defect."], "host_values": {"lattice_constants_Å": {"HSE06": [3.543, 4.653], "r²SCAN+rVV10": [3.533, 4.606], "rev-vdW-DF2": [3.67, 4.376]}, "bonds_in_HSE06_Å": {"Ge–S": [2.4, 2.41]}, "band_gap_eV": {"HSE06": 2.46, "screened hybrid": 3.46, "r²SCAN+rVV10": 1.98, "rev-vdW-DF2": 1.65, "r²SCAN+rVV10 with spin–orbit coupling": 1.96, "G₀W₀ from r²SCAN, on HSE06's structure": 3.44}, "valence_band_from_the_vacuum_eV": {"HSE06": -5.59, "screened hybrid": -6.14, "r²SCAN+rVV10": -5.34, "rev-vdW-DF2": -5.16, "r²SCAN+rVV10 with spin–orbit coupling": -5.34}, "static_screening_length_in_r²SCAN+rVV10_Å": 34.8, "carriers_trapped_by_the_perfect_sheet": {"about": "In the same cells and methods, the sheet with no defect was searched for a pair of holes or of electrons that traps itself, from joined atoms and broken bonds, and in HSE06 for a single carrier, from a few distortions. A positive depth means that they are lower trapped than in the band, and a negative one that the state is metastable. No barrier to trapping was calculated, and none of this was checked against a measurement.", "states": [{"carriers": "an electron", "structure_in_HSE06": "No bond is made or broken. The sheet bends by 0.1 Å across the cell. The largest moment is 0.28 μB, on Ge.", "transition": "(0/-1)", "below_the_conduction_band_eV": {"HSE06": -0.33, "screened hybrid": 0.19}}, {"carriers": "two electrons", "structure_in_HSE06": "One S lies 0.87 Å outwards and 0.64 Å sideways from a site of S, with 2 Ge at 2.31 Å. From it, that site's other neighbours are 1 Ge at 3.06 Å. Of the host's atoms, these have drawn apart: Ge–S from 2.41 to 3.12 Å and Ge–S from 2.41 to 3.13 Å. The sheet bends by 0.4 Å across the cell.", "transition": "(0/-2)", "below_the_conduction_band_eV": {"HSE06": -0.29, "screened hybrid": 0.2, "r²SCAN+rVV10": -0.5}}, {"carriers": "a hole", "structure_in_HSE06": "No bond is made or broken. The sheet bends by 0.2 Å across the cell. The largest moment is 0.40 μB, on Ge.", "transition": "(+1/0)", "above_the_valence_band_eV": {"HSE06": -0.45, "screened hybrid": 0.01}}, {"carriers": "two holes", "structure_in_HSE06": "One S lies 0.40 Å outwards and 1.13 Å sideways from a site of S, with 3 Ge at 2.27, 2.50 and 2.58 Å. From it, that site's other neighbours are 1 Ge at 4.03 Å. The sheet bends by 0.5 Å across the cell.", "transition": "(+2/0)", "above_the_valence_band_eV": {"HSE06": -0.61, "screened hybrid": -0.24, "r²SCAN+rVV10": -0.97}}]}, "formation_energy_eV_per_formula_unit": {"HSE06": -0.44, "r²SCAN+rVV10": -0.32, "rev-vdW-DF2": -0.46}}, "formation_energy_when_neutral_eV": {"caution": "Some of these results are doubtful; see the notes after them.", "from black P and diamond-structure Ge": {"HSE06": 1.5, "r²SCAN+rVV10": 1.47, "rev-vdW-DF2": 1.54}, "on the two limits": "They are lower bounds, since a guest's own compounds with the host's elements may form first, which can raise them by several eV.", "Ge-rich, with P from black P": {"HSE06": 1.5, "r²SCAN+rVV10": 1.47, "rev-vdW-DF2": 1.54}, "S-rich, with P from black P": {"HSE06": 1.06, "r²SCAN+rVV10": 1.15, "rev-vdW-DF2": 1.08}, "notes_on_the_results": {"caution": ["At the charge 0, r²SCAN+rVV10 has another shape or spin than HSE06, and rev-vdW-DF2 starts from that."]}}, "charge_with_the_Fermi_level_at_mid_gap": {"HSE06": "+1", "screened hybrid": "+1", "r²SCAN+rVV10": "+1", "rev-vdW-DF2": "+1"}, "charges_stable_within_the_gap": {"HSE06": [1, -1], "screened hybrid": [1, 0, -1]}, "charge_transition_levels": [{"transition": "(+1/0)", "from_the_vacuum_eV": {"HSE06": -4.1, "screened hybrid": -4.26, "r²SCAN+rVV10": -4.23, "rev-vdW-DF2": -4.08, "r²SCAN+rVV10 with spin–orbit coupling": -4.23}, "above_the_valence_band_eV": {"HSE06": 1.49, "screened hybrid": 1.88, "r²SCAN+rVV10": 1.11, "rev-vdW-DF2": 1.07, "r²SCAN+rVV10 with spin–orbit coupling": 1.11}, "below_the_conduction_band_eV": {"HSE06": 0.97, "screened hybrid": 1.58, "r²SCAN+rVV10": 0.87, "rev-vdW-DF2": 0.58, "r²SCAN+rVV10 with spin–orbit coupling": 0.85}, "notes_on_the_results": {"caution": ["At the charge 0, r²SCAN+rVV10 has another shape or spin than HSE06, and rev-vdW-DF2 starts from that. In HSE06 the charge 0 is never the lowest (negative U)."]}}, {"transition": "(0/-1)", "from_the_vacuum_eV": {"HSE06": -4.17, "screened hybrid": -4.19, "r²SCAN+rVV10": -4.1, "rev-vdW-DF2": -4.13, "r²SCAN+rVV10 with spin–orbit coupling": -4.1}, "above_the_valence_band_eV": {"HSE06": 1.42, "screened hybrid": 1.96, "r²SCAN+rVV10": 1.24, "rev-vdW-DF2": 1.03, "r²SCAN+rVV10 with spin–orbit coupling": 1.24}, "below_the_conduction_band_eV": {"HSE06": 1.03, "screened hybrid": 1.51, "r²SCAN+rVV10": 0.74, "rev-vdW-DF2": 0.63, "r²SCAN+rVV10 with spin–orbit coupling": 0.72}, "notes_on_the_results": {"caution": ["At the charge 0, r²SCAN+rVV10 has another shape or spin than HSE06, and rev-vdW-DF2 starts from that. In HSE06 the charge 0 is never the lowest (negative U)."]}}, {"transition": "(-1/-2)", "from_the_vacuum_eV": {"HSE06": -2.44, "screened hybrid": -2.54, "r²SCAN+rVV10": -2.53, "rev-vdW-DF2": -2.55, "r²SCAN+rVV10 with spin–orbit coupling": -2.53}, "above_the_valence_band_eV": {"HSE06": 3.15, "screened hybrid": 3.6, "r²SCAN+rVV10": 2.81, "rev-vdW-DF2": 2.61, "r²SCAN+rVV10 with spin–orbit coupling": 2.81}, "below_the_conduction_band_eV": {"HSE06": -0.69, "screened hybrid": -0.14, "r²SCAN+rVV10": -0.83, "rev-vdW-DF2": -0.95, "r²SCAN+rVV10 with spin–orbit coupling": -0.85}, "notes_on_the_results": {"caution": ["In HSE06 and the screened hybrid the perfect sheet's own level for trapped electrons is deeper than this one or within 0.2 eV of it, so in this step the defect holds them little better, if at all."]}}, {"transition": "(+1/-1)", "from_the_vacuum_eV": {"HSE06": -4.14, "screened hybrid": -4.22, "r²SCAN+rVV10": -4.16, "rev-vdW-DF2": -4.11, "r²SCAN+rVV10 with spin–orbit coupling": -4.16}, "above_the_valence_band_eV": {"HSE06": 1.46, "screened hybrid": 1.92, "r²SCAN+rVV10": 1.17, "rev-vdW-DF2": 1.05, "r²SCAN+rVV10 with spin–orbit coupling": 1.17}, "below_the_conduction_band_eV": {"HSE06": 1.0, "screened hybrid": 1.54, "r²SCAN+rVV10": 0.81, "rev-vdW-DF2": 0.6, "r²SCAN+rVV10 with spin–orbit coupling": 0.78}}], "agreement_of_the_methods": "HSE06, r²SCAN+rVV10 and rev-vdW-DF2 agree on the sign of the formation energy from the elements, and span 0.07 eV, or 5% of the largest. HSE06, screened hybrid, r²SCAN+rVV10 and rev-vdW-DF2 agree on its charge at mid-gap. From the vacuum, the 4 functionals' (+1/0) levels span 0.18 eV, or 7% of HSE06's gap. From the vacuum, the 4 functionals' (0/-1) levels span 0.09 eV, or 4% of HSE06's gap. From the vacuum, the 4 functionals' (-1/-2) levels span 0.11 eV, or 4% of HSE06's gap. From the vacuum, the 4 functionals' (+1/-1) levels span 0.11 eV, or 4% of HSE06's gap.", "states": [{"charge": 1, "method": "HSE06", "net_spin_μB": 0, "structure": "One P lies 0.32 Å inwards and 0.09 Å sideways from a site of Ge, with 3 S at 2.14 Å.", "Bader_charges_e": ["P +0.94"], "one_electron_levels_in_the_gap_eV": {"HSE06": ["2.43: empty, 61% on Ge, 33% on S, 6% on P"], "r²SCAN+rVV10 with spin–orbit coupling": ["1.85 (×2): empty"]}, "charge_correction_eV": 0.66, "nearest_atoms": ["P 0.00 0.00 0.88", "S -1.64 -1.37 0.81", "S 1.64 -1.37 0.81", "S 0.00 0.80 -1.11", "Ge -3.52 0.26 1.21", "Ge 3.52 0.26 1.21", "S 1.76 3.14 0.97", "S -1.76 3.14 0.97"]}, {"charge": 0, "method": "HSE06", "net_spin_μB": 1, "structure": "One P lies 0.20 Å inwards and 0.34 Å sideways from a site of Ge, with 2 S at 2.12 Å. From it, that site's other neighbours are 1 S at 2.97 Å.", "largest_moments_μB": ["P 0.52", "S 0.14", "S 0.06", "Ge 0.06"], "Bader_charges_e": ["P +0.69"], "one_electron_levels_in_the_gap_eV": {"HSE06": ["0.49: up, filled, 44% on S, 38% on P, 19% on Ge", "1.94: down, empty, 39% on P, 35% on S, 26% on Ge"], "r²SCAN+rVV10 with spin–orbit coupling": ["0.77: filled", "1.57: empty"]}, "nearest_atoms": ["P 0.00 0.00 1.16", "S -0.20 0.65 -0.85", "S 1.42 -1.58 0.95", "S -2.18 -2.00 1.06", "Ge 3.24 0.01 1.31", "S 1.51 3.05 1.06", "Ge -3.81 -0.35 1.43", "S -2.04 2.97 1.13", "Ge 1.52 2.37 -1.23"], "next_states_found": [{"higher_by_eV": {"HSE06": 0.04}, "net_spin_μB": 1, "structure": "One P lies 0.16 Å outwards and 0.35 Å sideways from a site of Ge, with 2 S at 2.12 Å. From it, that site's other neighbours are 1 S at 2.94 Å. The sheet bends by 0.2 Å across the cell."}, {"higher_by_eV": {"HSE06": 0.43}, "net_spin_μB": 1, "structure": "One P lies 0.32 Å inwards and 0.12 Å sideways from a site of Ge, with 3 S at 2.14 Å."}]}, {"charge": -1, "method": "HSE06", "net_spin_μB": 0, "structure": "One P lies 0.08 Å inwards and 0.66 Å sideways from a site of Ge, with 2 S at 2.15 and 2.17 Å and 1 Ge at 2.44 Å. From it, that site's other neighbours are 1 S at 3.36 Å. Of the host's atoms, these have drawn apart: Ge–S from 2.41 to 3.13 Å. The sheet bends by 0.3 Å across the cell.", "Bader_charges_e": ["P +0.37"], "one_electron_levels_in_the_gap_eV": {"HSE06": ["0.34: filled, 38% on S, 34% on Ge, 28% on P"], "r²SCAN+rVV10 with spin–orbit coupling": ["0.40 (×2): filled"]}, "charge_correction_eV": 0.66, "nearest_atoms": ["P 0.00 0.00 1.45", "S -0.45 0.62 -0.55", "S 1.04 -1.89 1.22", "Ge 2.43 0.08 1.65", "S -2.53 -2.19 1.17", "S 1.17 3.14 1.13", "Ge -4.12 -0.58 1.59", "S -2.37 2.98 1.30", "Ge -2.38 2.09 -0.91", "S 2.84 0.68 -0.65", "Ge 1.19 2.30 -1.13"]}, {"charge": -2, "method": "HSE06", "net_spin_μB": 1, "structure": "One P lies 0.17 Å outwards and 0.64 Å sideways from a site of Ge, with 1 S at 2.10 Å and 1 Ge at 2.46 Å. From it, that site's other neighbours are 2 S at 3.29 and 3.45 Å. Of the host's atoms, these have drawn apart: Ge–S from 2.41 to 3.33 Å. The sheet bends by 0.6 Å across the cell.", "largest_moments_μB": ["P 0.66", "S 0.06"], "Bader_charges_e": ["P +0.12"], "one_electron_levels_in_the_gap_eV": {"HSE06": ["0.39: up, filled, 43% on Ge, 37% on S, 20% on P", "0.54: up, filled, 44% on P, 37% on S, 19% on Ge", "0.48: down, filled, 43% on Ge, 37% on S, 21% on P", "2.30: down, empty, 39% on P, 33% on Ge, 28% on S"], "r²SCAN+rVV10 with spin–orbit coupling": ["0.41: filled", "0.49: filled", "0.63: filled", "1.85: empty"]}, "charge_correction_eV": 2.53, "nearest_atoms": ["P 0.00 0.00 1.93", "S -0.30 0.26 -0.14", "Ge 2.34 -0.74 2.05", "S -2.24 -2.53 1.23", "S 1.49 -2.89 1.42", "S 1.43 2.77 1.43", "S -2.16 2.68 1.49", "Ge -2.12 1.79 -0.71", "Ge 1.45 1.77 -0.79", "Ge -3.86 -0.96 1.69", "Ge 1.40 -2.87 -0.89", "S 3.02 0.14 -0.15"], "next_states_found": [{"higher_by_eV": {"HSE06": 0.12}, "net_spin_μB": 1, "structure": "One P lies 0.38 Å outwards and 0.80 Å sideways from a site of Ge, with 1 S at 2.13 Å and 1 Ge at 2.35 Å. From it, that site's other neighbours are 2 S at 2.93 and 3.40 Å. Of the host's atoms, these have drawn apart: Ge–S from 2.41 to 3.29 Å. The sheet bends by 0.4 Å across the cell."}]}], "lowest_neutral_shapes_of_the_search": [{"method": "r²SCAN+rVV10, roughly, in the small cell", "above_the_lowest_eV": 0.0, "net_spin_μB": 1, "structure": "One P lies 0.22 Å inwards and 0.30 Å sideways from a site of Ge, with 2 S at 2.13 Å. From it, that site's other neighbours are 1 S at 2.89 Å."}, {"method": "r²SCAN+rVV10, roughly, in the small cell", "above_the_lowest_eV": 0.01, "net_spin_μB": 1, "structure": "One P lies 0.15 Å outwards and 0.35 Å sideways from a site of Ge, with 2 S at 2.13 Å. From it, that site's other neighbours are 1 S at 2.93 Å."}, {"method": "r²SCAN+rVV10, roughly, in the small cell", "above_the_lowest_eV": 0.26, "net_spin_μB": 1, "structure": "One P lies 0.26 Å inwards and 0.36 Å sideways from a site of Ge, with 3 S at 2.08, 2.16 and 2.19 Å. Of the host's atoms, these have drawn apart: Ge–S from 2.41 to 3.07 Å."}], "run_times": ["r²SCAN+rVV10 single point in our DFT code (48 atoms): 17 s on 4 vCPUs (AMD EPYC).", "r²SCAN+rVV10 rough relaxations of the search, up to eight in turn, in our DFT code, 16 runs (48 atoms): 117 to 1,495 s each on 4 vCPUs (AMD EPYC 9755).", "relaxations with a learned potential, and not DFT (48 atoms): 4 s on one shared H100.", "r²SCAN+rVV10 single point in our DFT code, 6 runs (100 atoms): 32 to 123 s each on 16 vCPUs (AMD EPYC, AMD EPYC 9755, Intel Xeon).", "r²SCAN+rVV10 relaxation in our DFT code, 9 runs (100 atoms): 118 to 340 s each on 16 vCPUs (AMD EPYC 9755, Intel Xeon 6975P-C).", "HSE06 single point in our DFT code (100 atoms): 12 s on one H200.", "HSE06 relaxation in our DFT code, 13 runs (100 atoms): 14 to 29 s each on one H100.", "HSE06 search for a lower electronic state in our DFT code, 5 runs (100 atoms): 32 to 34 s each on one H100.", "r²SCAN+rVV10 search for a lower electronic state in our DFT code, 6 runs (100 atoms): 152 to 338 s each on 16 vCPUs (AMD EPYC 9755, Intel Xeon 6975P-C).", "screened hybrid single point in our DFT code (100 atoms): 23 s on one H200.", "screened hybrid single point with a search for a lower electronic state in our DFT code, 4 runs (100 atoms): 31 to 80 s each on one H100.", "rev-vdW-DF2 single point in our DFT code (100 atoms): 49 s on 16 vCPUs (Intel Xeon).", "rev-vdW-DF2 relaxation with a search for a lower electronic state in our DFT code, 4 runs (100 atoms): 100 to 323 s each on 16 vCPUs (AMD EPYC 9755).", "r²SCAN+rVV10 spin–orbit single point in our DFT code (100 atoms): 9 s on one H200.", "r²SCAN+rVV10 spin–orbit single point with a search for a lower electronic state in our DFT code, 4 runs (100 atoms): 12 to 25 s each on one H100."]}